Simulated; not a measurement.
{"formula": "Bi2FeSnO6", "space_group": "P2_1/c", "property": "orbital make-up of the electronic states", "method": {"name": "r²SCAN+U (U = 2.5 eV on Fe), with Löwdin's projections of the states", "program": "our DFT code", "known_error": "In our tests on eleven compounds of Cr to Ni, VASP's U, which acts on other orbitals than our DFT code's, gave the d states 1 to 9 points more of the valence edge, in one made the lowest empty state another band's, and moved the d states' centre up by up to 0.4 eV and the anion's p down by up to 0.6 in the five where those were compared, while another choice of orbitals often changes a share by 10 to 60% of itself."}, "notes": ["Our DFT code projects the states on free atoms' orbitals, made orthogonal by Löwdin's method, and our own script averages over energy, so counts and shares are approximate.", "A shell's centre is the mean energy of the middle 80% of its filled states, over all its element's atoms, and its marks are the means around their 10% and 90% points. Its count includes its share of the bonds, so a formally empty shell has one too.", "What a shell has below the lowest energy that is counted, as in the 2s bands of N, O and F, is left out, so its count can be short.", "Energies are from the valence-band top, and states are counted down to −12 eV, or −17 for Bi 6s and Sn 5s. A shell may have gaps between its marks, so its centre is a mean and needn't be a level. Weight in a distant band can pull a mark far out, and the centre too.", "The U lowers the filled states of the shell that it acts on and raises the empty ones, so these figures depend on its size.", "The shares of the highest filled and the lowest empty state are means over any states that are degenerate with them. Those within 0.3 eV can differ, since a flatter band nearby can outweigh that state.", "The rest of the states lies in shells that aren't named, such as most elements' outer s, or in no orbital, as between the atoms. Most metals' empty p shells aren't projected on, so their neighbours' counts and shares take in part of that weight.", "These states are calculated without spin–orbit coupling, which would split Bi 6p and Sn 5p.", "The remaining notes are on the crystal's structure and ground state.", "In our tests on oxides, the gap in r²SCAN with a U missed measured ones by 0.5 eV on average, and was about as often too wide as too narrow.", "With spin–orbit coupling a gap in r²SCAN+U is usually too narrow, so it needn't be nearer the real one than the gap without.", "r²SCAN+U can choose the wrong magnetic order, or give one to a crystal that really has none."], "caution": "The crystal's structure or ground state is in some doubt; see the notes after the results.", "values": {"filled_shells": {"Bi 6s": {"electrons_per_atom": 1.8, "centre_eV": -9.03, "lower_mark_eV": -10.7, "upper_mark_eV": -1.3}, "Bi 6p": {"electrons_per_atom": 1.3, "centre_eV": -4.59, "lower_mark_eV": -6.1, "upper_mark_eV": -2.5}, "Fe 3d": {"electrons_per_atom": 6.2, "centre_eV": -3.32, "lower_mark_eV": -5.7, "upper_mark_eV": -0.3}, "Sn 5s": {"electrons_per_atom": 0.6, "centre_eV": -7.61, "lower_mark_eV": -8.3, "upper_mark_eV": -5.5}, "Sn 5p": {"electrons_per_atom": 0.9, "centre_eV": -5.25, "lower_mark_eV": -7.2, "upper_mark_eV": -3.0}, "O 2p": {"electrons_per_atom": 5.1, "centre_eV": -3.54, "lower_mark_eV": -6.4, "upper_mark_eV": -1.5}}, "shares_within_0.3_eV_of_the_valence_band_top_percent": {"Fe 3d": 86, "O 2p": 11, "Bi 6p": 1, "the rest": 1}, "shares_within_0.3_eV_of_the_conduction_band_bottom_percent": {"Bi 6p": 50, "O 2p": 16, "Fe 3d": 10, "Sn 5s": 6, "Sn 5p": 1, "Bi 6s": 1, "the rest": 15}, "shares_of_the_highest_filled_state_percent": {"Fe 3d": 86, "O 2p": 12, "the rest": 1}, "shares_of_the_lowest_empty_state_percent": {"Bi 6p": 56, "O 2p": 15, "Fe 3d": 6, "Sn 5s": 5, "Sn 5p": 2, "Bi 6s": 1, "the rest": 15}}, "structure": {"cell": {"a": 5.539, "b": 6.016, "c": 9.507, "beta": 124.6}, "sites": [["Bi", "4e", 0.2384, 0.0469, 0.7502], ["Fe", "2a", 0, 0, 0], ["Sn", "2d", 0.5, 0, 0.5], ["O", "4e", 0.1348, 0.1723, 0.453], ["O", "4e", 0.279, 0.7004, 0.4451], ["O", "4e", 0.3681, 0.0389, 0.2476]], "relaxed_in": "r²SCAN+U (U = 2.5 eV on Fe)", "starting_structure": "a calculated one from the Alexandria database"}, "ground_state": {"method": "r²SCAN+U", "program": "our DFT code", "energy_above_hull_meV_per_atom": 63, "magnetic_order": "antiferromagnetic"}, "notes_on_the_results": {"notes": ["The remaining notes are on the crystal's structure and ground state.", "The electrons with a U may settle in several states, and this is the lowest that a search found in this cell."]}, "run_times": {"this_property": ["Our DFT code, r²SCAN+U single point with density of states (20 atoms, 80 k-points, 630-point k-mesh for the density of states, spin-polarised): 2.1 min on 16 vCPUs (AMD EPYC)."]}}